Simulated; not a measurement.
{"material": "amorphous SiO₂/largely crystalline HfO₂ with an oxide layer of 75% Ac and 25% Ce", "family": "dipole layers between amorphous silica and largely crystalline hafnia", "design": {"dopant": "Ac", "codopant": "Ce", "share": 25}, "added_cations_1e14_per_cm2": {"Ac": 5.44, "Ce": 1.81}, "method": "Learned potentials made this structure. NEP89 quenched the two films, and PET-MAD relaxed them, and then, with every mass set to 25 u, melted the middle of the stack at 5000 K, held it at 3200 K for 4.5 ps, cooled it to 1400 K in 9 ps and then to 100 K, and relaxed it. r²SCAN at 500 eV (PAW, Γ point, dipole correction) then relaxed it for up to 12 steps, towards 0.12 eV/Å. Atoms tagged 0 stayed where the potentials put them, and those tagged 2 moved as one body. The undoped stacks' and crystalline oxides' values were calculated beforehand in the DFT code, with the same PAW files. A threshold shift is the vacuum step of a blank, which is the same stack with a layer of HfO₂, less this stack's.", "check_against_measurements": "This method missed its check: for six elements, differences between mean shifts were 0.32 V off, where 0.25 was allowed and predicting no change gives 0.44. That supports a large change's direction, and not its size. The other quantities are unchecked. No measured shift was compared for Ac. No measured shift was compared for Ce.", "limits": "There is no silicon channel, gate metal or fixed charge, and the layer was put at the interface by hand. The potentials have no explicit long-range electrostatics. PET-MAD's energies favour large dipoles more than r²SCAN's do, so it probably exaggerates differences between layers. The slab's free faces can set its gap. The melt's height is fixed by an assumed volume for each oxide, which the added thickness mostly repeats.", "note": "This is one small glass. Its step scatters from glass to glass by 0.6 to 1.2 V, depending on the layer, so only the mean of many is a prediction. A state's shares are as the DFT code divides it among the atoms, and another division would give other shares.", "zero_of_the_shifts": "The blank only adds HfO₂ to HfO₂, which should shift nothing, yet its vacuum step lies 0.26 ± 0.05 V from that of the stack with no layer, for an unknown cause. So the zero of these shifts is unsure by about that much, and those from the blank were mostly more negative than the measured ones.", "threshold_shift_of_all_cells_V": {"mean": -0.518, "standard_error": 0.067, "cells": 126, "mean_from_the_stack_with_no_layer": -0.249}, "r2SCAN": {"vacuum_step_hafnia_less_silica_eV": 0.508, "slab_gap_eV": 0.968, "highest_filled_state_shares": {"O": 0.94, "Si": 0.0, "Hf": 0.06, "Ac": 0.0, "Ce": 0.0}, "lowest_empty_state_shares": {"O": 0.05, "Si": 0.0, "Hf": 0.0, "Ac": 0.0, "Ce": 0.95}, "threshold_shift_V": -0.962, "largest_force_left_eV_per_angstrom": 0.119, "dopants": {"Ac": {"effective_coordination_number": 5.97, "oxygen_bond_angstrom": 2.562, "share_of_its_oxygens_on_Si": 0.33, "share_of_its_oxygens_on_Hf": 0.63}, "Ce": {"effective_coordination_number": 4.93, "oxygen_bond_angstrom": 2.28, "share_of_its_oxygens_on_Si": 0.3, "share_of_its_oxygens_on_Hf": 0.7}}, "Si_O_Si_bridges": 43, "oxygens_on_one_Si": 10, "O_O_bonds": 0}, "structure_from_the_learned_potentials": {"cell_angstrom": [10.5, 10.5, 30.0], "elements": "O O Si Si Si O O O Si O O Si O O Si O Si O Si Si O O O O O Si O Si O O O O Si O Si Si O O Si O O O O Si O O O O O O Si O O Si O O O O O O Si O Si O Si Si O O O Si Si O O O O O O O Hf O O Hf O Hf O Hf Hf O Hf O Hf Hf O O Hf O O O Hf O O O O O O Hf O O Hf O O Hf O O Hf O Hf O Hf O Hf Hf Hf O Hf O Hf O O O Hf O O O O O O O O O Hf O O Hf O O O O O Ac O Ac Ce Ac O O Ce Ac Ac O O Ac O O O", "tags": "111000111001100110111010000111100000001000100111101011110011111010111000221111211121221112211211222122211221112111112111122122111212121122111112111111111111111111111", "positions_angstrom": [[6.17, 0.316, 11.03], [9.898, 1.272, 9.923], [0.351, 5.42, 10.826], [5.177, 0.056, 6.956], [10.236, 8.836, 7.342], [8.065, 0.122, 8.655], [4.096, 6.515, 11.526], [1.982, 10.225, 10.656], [8.832, 2.423, 13.261], [1.141, 4.42, 7.735], [4.697, 5.555, 5.775], [3.845, 5.0, 11.093], [7.876, 1.116, 12.885], [2.021, 5.082, 5.371], [1.091, 3.98, 6.169], [0.355, 10.323, 12.983], [7.356, 10.335, 12.01], [6.965, 6.523, 6.919], [9.26, 10.308, 9.676], [6.115, 3.933, 9.491], [1.045, 6.243, 9.606], [5.476, 10.496, 8.519], [7.921, 6.883, 9.292], [4.266, 1.364, 6.557], [8.49, 2.088, 6.926], [3.159, 6.142, 5.901], [2.283, 10.496, 5.585], [5.506, 1.017, 9.737], [9.464, 6.204, 11.165], [1.67, 2.254, 10.504], [6.92, 9.164, 12.996], [9.384, 10.019, 6.546], [2.674, 8.983, 6.099], [4.204, 9.258, 6.676], [2.622, 1.268, 6.569], [8.585, 3.684, 6.582], [8.774, 4.814, 7.763], [2.877, 6.382, 7.488], [2.442, 1.037, 9.774], [6.706, 0.15, 6.35], [2.934, 7.616, 5.217], [1.292, 8.655, 6.931], [10.088, 2.482, 12.244], [8.154, 0.487, 7.077], [1.854, 2.555, 5.991], [8.635, 9.746, 11.089], [3.034, 4.786, 9.668], [4.809, 3.695, 16.525], [6.281, 2.35, 9.251], [9.471, 7.399, 7.149], [2.048, 4.65, 13.404], [7.084, 4.106, 5.992], [7.568, 4.449, 10.02], [0.1, 2.479, 10.725], [9.396, 2.081, 14.714], [2.654, 1.734, 16.301], [10.009, 3.853, 5.736], [5.543, 4.683, 8.139], [1.771, 8.23, 12.456], [7.891, 3.748, 13.087], [7.96, 5.904, 10.582], [5.197, 4.176, 10.776], [1.752, 9.841, 12.264], [2.164, 1.002, 8.129], [7.395, 5.281, 13.363], [2.068, 5.464, 8.552], [7.138, 6.149, 11.957], [3.981, 1.366, 10.088], [0.962, 5.354, 12.344], [8.352, 6.4, 7.781], [6.032, 5.204, 6.665], [10.206, 9.215, 8.922], [9.383, 3.367, 23.138], [1.877, 10.228, 22.519], [9.66, 1.733, 21.149], [7.726, 4.297, 21.215], [9.012, 8.529, 15.281], [1.525, 3.529, 14.442], [3.32, 8.628, 22.968], [2.262, 7.941, 18.041], [5.019, 5.725, 21.935], [0.588, 9.502, 17.827], [9.962, 8.712, 24.783], [5.965, 3.804, 21.916], [1.908, 1.633, 24.444], [3.089, 1.591, 22.781], [9.696, 7.07, 20.331], [0.736, 8.419, 20.424], [4.638, 5.468, 15.537], [4.137, 3.41, 22.934], [8.694, 1.449, 22.934], [0.429, 0.137, 20.834], [3.4, 8.356, 21.005], [6.818, 4.784, 23.679], [5.909, 0.029, 21.815], [4.091, 7.533, 15.518], [9.774, 7.062, 22.897], [7.22, 7.774, 24.709], [5.945, 6.648, 23.758], [4.392, 1.266, 21.004], [9.888, 10.203, 22.643], [1.513, 3.584, 22.645], [1.989, 8.679, 24.598], [6.708, 1.993, 22.381], [5.396, 0.052, 15.589], [0.634, 6.954, 24.358], [1.731, 6.843, 22.659], [1.805, 1.827, 20.957], [2.011, 7.088, 16.139], [2.631, 5.15, 20.832], [1.9, 5.059, 24.667], [3.18, 1.469, 19.453], [4.468, 0.566, 18.217], [6.899, 1.803, 17.213], [7.922, 9.382, 19.341], [7.619, 7.003, 19.524], [8.728, 5.271, 22.899], [0.713, 5.936, 19.341], [0.953, 4.062, 20.543], [5.645, 3.719, 19.761], [2.336, 7.085, 19.958], [3.031, 5.204, 22.959], [0.52, 3.416, 24.339], [8.481, 6.061, 14.241], [8.39, 8.571, 23.304], [9.904, 1.451, 24.626], [5.923, 7.2, 20.739], [9.994, 5.196, 21.255], [8.665, 8.746, 21.092], [7.387, 10.364, 23.302], [4.98, 1.621, 16.642], [9.924, 5.242, 24.679], [10.431, 0.444, 16.575], [5.404, 8.419, 22.521], [7.394, 6.885, 22.247], [4.463, 6.577, 19.315], [3.95, 6.795, 24.019], [4.316, 0.052, 23.206], [7.225, 0.592, 20.219], [1.787, 0.051, 19.099], [4.588, 4.724, 18.45], [0.18, 3.335, 18.734], [5.893, 9.08, 20.046], [0.696, 10.301, 24.232], [0.421, 5.907, 16.277], [1.401, 8.964, 15.873], [5.803, 6.017, 17.069], [10.377, 3.995, 10.231], [2.927, 10.425, 13.238], [4.839, 8.707, 17.592], [9.67, 0.027, 19.117], [8.417, 6.776, 16.705], [1.294, 0.941, 14.914], [9.72, 8.004, 13.168], [7.207, 9.016, 17.442], [3.185, 4.156, 12.347], [1.34, 3.854, 16.971], [7.96, 0.168, 15.643], [8.11, 2.586, 19.353], [2.73, 5.837, 14.351], [9.67, 8.076, 18.345], [4.284, 8.216, 13.088], [5.936, 5.343, 14.074], [3.018, 3.337, 18.715], [3.026, 5.476, 17.072]]}, "structure_after_r2SCAN": {"cell_angstrom": [10.5, 10.5, 30.0], "elements": "O O Si Si Si O O O Si O O Si O O Si O Si O Si Si O O O O O Si O Si O O O O Si O Si Si O O Si O O O O Si O O O O O O Si O O Si O O O O O O Si O Si O Si Si O O O Si Si O O O O O O O Hf O O Hf O Hf O Hf Hf O Hf O Hf Hf O O Hf O O O Hf O O O O O O Hf O O Hf O O Hf O O Hf O Hf O Hf O Hf Hf Hf O Hf O Hf O O O Hf O O O O O O O O O Hf O O Hf O O O O O Ac O Ac Ce Ac O O Ce Ac Ac O O Ac O O O", "tags": "111000111001100110111010000111100000001000100111101011110011111010111000221111211121221112211211222122211221112111112111122122111212121122111112111111111111111111111", "positions_angstrom": [[6.115, 0.235, 11.012], [9.938, 1.312, 9.813], [0.335, 5.434, 10.739], [5.177, 0.056, 6.956], [10.236, 8.836, 7.342], [8.065, 0.122, 8.655], [4.078, 6.557, 11.432], [1.992, 10.215, 10.547], [8.787, 2.578, 13.124], [1.141, 4.42, 7.735], [4.697, 5.555, 5.775], [3.852, 5.034, 11.057], [7.831, 1.292, 12.694], [2.021, 5.082, 5.371], [1.091, 3.98, 6.169], [0.337, 10.417, 12.808], [7.39, 10.411, 11.96], [6.965, 6.523, 6.919], [9.29, 10.346, 9.647], [6.123, 3.94, 9.494], [1.046, 6.289, 9.551], [5.476, 10.496, 8.519], [7.912, 6.94, 9.252], [4.266, 1.364, 6.557], [8.49, 2.088, 6.926], [3.159, 6.142, 5.901], [2.283, 10.496, 5.585], [5.507, 1.022, 9.738], [9.451, 6.199, 11.096], [1.686, 2.27, 10.504], [7.051, 9.288, 13.031], [9.384, 10.019, 6.546], [2.674, 8.983, 6.099], [4.204, 9.258, 6.676], [2.622, 1.268, 6.569], [8.585, 3.684, 6.582], [8.774, 4.814, 7.763], [2.877, 6.382, 7.488], [2.454, 1.062, 9.76], [6.706, 0.15, 6.35], [2.934, 7.616, 5.217], [1.292, 8.655, 6.931], [10.059, 2.588, 12.129], [8.154, 0.487, 7.077], [1.854, 2.555, 5.991], [8.654, 9.816, 11.049], [3.026, 4.768, 9.644], [4.625, 3.813, 16.295], [6.314, 2.349, 9.284], [9.471, 7.399, 7.149], [2.029, 4.672, 13.294], [7.084, 4.106, 5.992], [7.57, 4.495, 9.987], [0.111, 2.525, 10.636], [9.317, 2.262, 14.581], [2.627, 1.853, 16.114], [10.009, 3.853, 5.736], [5.543, 4.683, 8.139], [1.78, 8.284, 12.385], [7.845, 3.89, 12.888], [7.942, 5.96, 10.533], [5.204, 4.198, 10.763], [1.739, 9.88, 12.161], [2.164, 1.002, 8.129], [7.329, 5.395, 13.236], [2.068, 5.464, 8.552], [7.099, 6.312, 11.853], [3.99, 1.412, 10.059], [0.951, 5.364, 12.24], [8.352, 6.4, 7.781], [6.032, 5.204, 6.665], [10.206, 9.215, 8.922], [9.419, 3.535, 22.829], [1.913, 10.395, 22.21], [9.687, 1.907, 20.838], [7.726, 4.518, 20.887], [9.068, 8.636, 15.17], [1.464, 3.541, 14.292], [3.356, 8.796, 22.659], [2.252, 8.118, 17.772], [5.053, 5.898, 21.641], [0.598, 9.633, 17.57], [9.998, 8.879, 24.474], [6.004, 3.974, 21.647], [1.944, 1.8, 24.135], [3.125, 1.759, 22.472], [9.74, 7.217, 20.064], [0.759, 8.585, 20.133], [4.589, 5.578, 15.344], [4.173, 3.577, 22.625], [8.731, 1.616, 22.624], [0.447, 0.308, 20.535], [3.417, 8.565, 20.695], [6.855, 4.951, 23.37], [5.938, 0.185, 21.5], [4.04, 7.64, 15.288], [9.81, 7.229, 22.588], [7.257, 7.942, 24.4], [5.981, 6.815, 23.449], [4.395, 1.401, 20.697], [9.924, 10.37, 22.334], [1.549, 3.751, 22.336], [2.025, 8.847, 24.289], [6.763, 2.157, 22.021], [5.333, 0.146, 15.305], [0.67, 7.122, 24.049], [1.767, 7.011, 22.35], [1.811, 2.004, 20.652], [1.998, 7.236, 15.9], [2.688, 5.314, 20.535], [1.936, 5.226, 24.358], [3.18, 1.631, 19.158], [4.5, 0.757, 17.938], [6.837, 2.001, 16.853], [7.967, 9.522, 19.054], [7.674, 7.116, 19.238], [8.764, 5.439, 22.59], [0.757, 6.081, 19.056], [1.011, 4.211, 20.246], [5.6, 3.844, 19.497], [2.358, 7.256, 19.698], [3.068, 5.372, 22.65], [0.556, 3.584, 24.03], [8.403, 6.145, 14.14], [8.426, 8.738, 22.995], [9.94, 1.618, 24.317], [5.978, 7.339, 20.447], [10.056, 5.335, 20.974], [8.7, 8.903, 20.796], [7.424, 10.532, 22.993], [4.937, 1.75, 16.316], [9.96, 5.409, 24.37], [10.498, 0.613, 16.311], [5.441, 8.587, 22.212], [7.439, 7.058, 21.952], [4.477, 6.757, 19.052], [3.986, 6.962, 23.71], [4.352, 0.22, 22.897], [7.257, 0.724, 19.907], [1.816, 0.206, 18.807], [4.53, 4.884, 18.246], [0.128, 3.535, 18.391], [5.942, 9.212, 19.753], [0.732, 10.468, 23.923], [0.439, 5.966, 16.028], [1.385, 9.096, 15.591], [5.78, 6.078, 16.858], [10.404, 4.024, 10.085], [2.912, 10.527, 13.084], [4.813, 8.882, 17.387], [9.701, 0.184, 18.815], [8.354, 6.892, 16.575], [1.274, 1.049, 14.692], [9.752, 8.028, 13.096], [7.193, 9.148, 17.188], [3.193, 4.164, 12.288], [1.363, 4.036, 16.736], [7.91, 0.264, 15.378], [8.096, 2.744, 19.064], [2.669, 5.851, 14.239], [9.693, 8.225, 18.111], [4.385, 8.383, 12.926], [5.851, 5.418, 13.871], [2.885, 3.53, 18.51], [2.972, 5.655, 16.915]]}, "run_times": ["melt and quench of 2 cells with the learned potential PET-MAD, 64 runs (165 atoms): 2,107 to 7,137 s each on 4 vCPUs (AMD EPYC, Intel Xeon).", "r²SCAN relaxation, 128 runs (165 atoms): 450 to 18,720 s each on 16 vCPUs (AMD EPYC, Intel Xeon).", "HSE06 single point, 4 runs (165 atoms): 809 to 3,202 s each on 16 vCPUs (AMD EPYC, Intel Xeon)."]}